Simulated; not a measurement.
{"formula": "Sc2Mg3Zn2", "space_group": "Cmmm", "property": "plasma frequency and Fermi velocity", "method": {"name": "r²SCAN", "program": "The DFT code and BoltzTraP2 26.3.1", "known_error": "In our tests on 28 metals, its plasma frequencies missed the measured ones by 13% in the median and were mostly too high, most of all in the magnets Fe and FeSn, at 1.7 and 2.6 times the measured."}, "notes": ["BoltzTraP2 interpolated the bands from 2304 irreducible k-points. The sums over the Fermi surface are at 300 K, without spin–orbit coupling. The plasma frequency is Drude's, unscreened. All electrons are taken to have one mean free path λ, which isn't calculated. Correlations that make electrons heavier are left out.", "These are the figures of the magnetic order that is given, and can change much with that order."], "caution": "The crystal's structure or ground state is in some doubt; see the notes after the results.", "values": {"plasma_frequency_eV": 3.14, "rms_fermi_velocity_1e5_m_per_s": 3.64, "resistivity_times_mean_free_path_1e-16_ohm_m2": 20.6, "lowest_plasma_frequency_eV": 2.06, "highest_plasma_frequency_eV": 3.97, "resistivity_times_mean_free_path_along_best_axis_1e-16_ohm_m2": 14.2, "resistivity_times_mean_free_path_along_worst_axis_1e-16_ohm_m2": 44.0}, "structure": {"cell": {"a": 4.279, "b": 20.43, "c": 3.298}, "sites": [["Sc", "4i", 0, 0.1691, 0], ["Mg", "2a", 0, 0, 0], ["Mg", "4j", 0, 0.4197, 0.5], ["Zn", "4j", 0, 0.2842, 0.5]], "relaxed_in": "r²SCAN", "starting_structure": "a calculated one from the Alexandria database"}, "ground_state": {"method": "r²SCAN", "program": "dft", "energy_above_hull_meV_per_atom": 39, "magnetic_order": "antiferromagnetic", "kind_of_order_is_decided_in_this_method": false}, "notes_on_the_results": {"notes": ["The plasma frequency is 3.97 eV along c, 3.11 along a and 2.06 along b, with a root mean square of 3.14. On their own k-mesh, these sums have 0.59 states per eV and atom at the Fermi level.", "The resistivity times λ is 14.2 × 10⁻¹⁶ Ω m² along c, 18.9 along a and 44.0 along b, with a harmonic mean of 20.6.", "The remaining notes are on the crystal's structure and ground state.", "The magnetic order is undecided, since the lowest states are too close to rank with confidence. DFT often gives a metal weak moments that the real one lacks, so this one's may not be real."]}, "run_times": {"this_property": ["r²SCAN single point with band energies, 12 runs (14 atoms, 312 k-points, spin-polarised): from 27 s (bands at 154 k-points) to 62 s (bands at 768 k-points) on 16 vCPUs, summing to 9.2 min.", "BoltzTraP2, band interpolation and Boltzmann transport, 5 runs (14 atoms, 28 bands): from 9 s (70 irreducible k-points) to 52 s (2,304 irreducible k-points) on 4 vCPUs (AMD EPYC), summing to 97 s.", "Together these used 2.6 vCPU-hours."]}}